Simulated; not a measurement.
{"formula": "YAgSn2Se4", "space_group": "P2/m", "property": "band gap under pressure", "method": {"name": "r²SCAN+rVV10, from cells of slightly less and more volume with the shape and atoms relaxed, at 0 K", "program": "dft", "known_error": "In our tests of r²SCAN on nine mostly stiff crystals without moments, the gap's dE/d ln V was on average 1.0 eV from the measured one and its dE/dP 7 meV per GPa, though a soft crystal's error per GPa can be many times that."}, "notes": ["The slopes leave out spin–orbit coupling, which can change them.", "The remaining notes are on the crystal's structure and ground state.", "r²SCAN+rVV10 puts Cu's and Ag's filled d levels too high, so such a compound's gap is typically 0.6 to 1.1 eV too narrow, and can close."], "caution": "Some of these results are doubtful; see the notes after them.", "structure": {"cell": {"a": 7.089, "b": 4.146, "c": 7.337, "beta": 109.34}, "sites": [["Ag", "1a", 0, 0, 0], ["Y", "1e", 0.5, 0.5, 0], ["Sn", "1f", 0, 0.5, 0.5], ["Sn", "1g", 0.5, 0, 0.5], ["Se", "2m", 0.259, 0, 0.7625], ["Se", "2n", 0.2474, 0.5, 0.2353]], "relaxed_in": "r²SCAN+rVV10", "starting_structure": "a calculated one from the Alexandria database"}, "values": {"gap_slope_with_pressure_meV_per_GPa": -23.7, "gap_slope_with_log_volume_eV": 1.46, "least_direct_gap_slope_with_log_volume_eV": null, "hydrostatic_bulk_modulus_GPa": 61.7}, "ground_state": {"method": "r²SCAN+rVV10", "program": "dft", "energy_above_hull_meV_per_atom": 87, "band_gap_eV": 0.64, "band_gap_with_spin_orbit_eV": 0.61, "magnetic_order": "none"}, "notes_on_the_results": {"notes": ["With 2% less and more volume (steps of 0.02 in ln V), and the shape and atoms relaxed, the pressure changes by +1.29 and −1.18 GPa, which is a bulk modulus of 61.7 GPa. Each 1% of volume changes a by 0.42%, b by 0.34% and c by 0.23%, and the angles too.", "The r²SCAN+rVV10 gap changes by −33 meV when squeezed and by +26 meV when stretched, so dE/d ln V is 1.46 eV and dE/dP is −23.7 meV per GPa.", "The least direct gap changes by −48 meV when squeezed and by +38 meV when stretched. Those make no single slope. The squeezed side alone gives a dE/d ln V of 2.40 eV and the stretched side 1.90, and neither counts as a result."]}, "run_times": {"this_property": ["r²SCAN+rVV10 relaxation in a fixed cell, 7 runs (8 atoms, 200 k-points): from 7 s (1 step) to 14 s (3 steps) on 16 vCPUs, summing to 81 s.", "r²SCAN+rVV10 single point with band energies, 3 runs (8 atoms, 120 k-points, bands at 56 k-points): 7 s each on 16 vCPUs (AMD EPYC), summing to 21 s.", "Together these used 27 vCPU-minutes."]}}